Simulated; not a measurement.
{"formula": "Ga7AlO12", "space_group": "P-1", "property": "lattice thermal conductivity", "of": {"temperature_K": 300}, "method": {"name": "the phonons' Boltzmann equation with three-phonon, four-phonon and isotope scattering, and wave-like tunnelling between branches, on forces from r²SCAN", "program": "The DFT code, phono3py 4.13 and FourPhonon 1.3, with our own scripts for the force constants", "known_error": "In our test of r²SCAN near 300 K on 44 crystals that are bonded in three dimensions, it lay typically 13% above single crystals' measured values and 50% above polycrystals', and one in ten was off by a factor of 2."}, "notes": ["The conductivity is the ordered model's. Scattering by disorder is left out, so the disordered alloy's may be several times lower, above all where it mixes unlike masses.", "The conductivity is a mean over directions, for the perfect lattice as it is at 0 K, whether or not that survives to this temperature.", "The force constants were fitted to the forces in 142 randomly displaced supercells, with Born charges found by perturbation theory with r²SCAN.", "The strongest bonds set the cubic forces' share, which says little of a loosely held atom.", "The carriers' medians are weighted by the heat that each mode carries, and that of the free path needn't be the product of the other two. These medians follow whichever modes still carry the heat, so more scattering can raise them.", "Branches are counted from the lowest at each wavevector.", "The phonons' mesh has 125 wavevectors, and a listed mode's share of the heat is that of all its equivalent wavevectors together. The modes nearest Γ also stand for the longer waves that the mesh misses, so their shares, and those of the lowest frequencies, depend on the mesh.", "Tunnelling between branches is in the conductivity, and is left out of the shares of the heat and of the medians. Tunnelling isn't calculated again for any figure in grains, with one isotope or without four-phonon scattering.", "The grains' walls are taken to scatter every phonon.", "This cell is nearly made up of copies of a smaller one, whose branches it folds together, so tunnelling's share isn't settled. In our test, on structures that a learned potential relaxed and with its forces, practically pure MgO, Si and AlN in cells of 16 to 64 atoms got 11 to 25% less conductivity than in their own cells, and up to 22% of it counted as tunnelling, against under 1%.", "Wavevectors q are in the reciprocal axes of the conventional cell.", "The remaining notes are on the crystal's structure and ground state.", "The gap in r²SCAN is typically 20 to 30% too narrow, by our tests."], "structure": {"cell": {"a": 7.48, "b": 7.593, "c": 8.363, "alpha": 72.73, "beta": 75.3, "gamma": 67.4}, "sites": [["Ga", "2i", 0.0273, 0.291, 0.2881], ["Ga", "2i", 0.0935, 0.0899, 0.7048], ["Ga", "2i", 0.1635, 0.6586, 0.0444], ["Ga", "2i", 0.2259, 0.4576, 0.4614], ["Ga", "2i", 0.2768, 0.0415, 0.0368], ["Ga", "2i", 0.3427, 0.8434, 0.4545], ["Ga", "2i", 0.4102, 0.4113, 0.7969], ["Al", "2i", 0.4709, 0.21, 0.2102], ["O", "2i", 0.0376, 0.3103, 0.5267], ["O", "2i", 0.0516, 0.276, 0.0557], ["O", "2i", 0.1235, 0.8831, 0.618], ["O", "2i", 0.1249, 0.8677, 0.1315], ["O", "2i", 0.197, 0.4721, 0.6954], ["O", "2i", 0.2207, 0.4358, 0.2195], ["O", "2i", 0.2924, 0.0622, 0.2753], ["O", "2i", 0.3099, 0.0189, 0.8047], ["O", "2i", 0.3752, 0.6338, 0.3697], ["O", "2i", 0.3802, 0.6229, 0.878], ["O", "2i", 0.4496, 0.2231, 0.4359], ["O", "2i", 0.4619, 0.1936, 0.9779]], "relaxed_in": "r²SCAN", "starting_structure": "an ordered model of a disordered alloy, made by putting other elements into a structure from the Materials Project or the Crystallography Open Database and relaxing it with the learned potential PET-OMat"}, "values": {"conductivity_W_per_m_K": 13, "conductivity_by_axis_W_per_m_K": {"a": 12, "b": 13, "c": 14}, "principal_conductivities_W_per_m_K": [11, 13, 16], "isotopically_pure_conductivity_W_per_m_K": 13, "conductivity_in_100_nm_grains_W_per_m_K": 6.9, "lattice_thermal_diffusivity_mm2_per_s": 4.6, "isochoric_heat_capacity_MJ_per_m3_K": 2.89, "heat_carriers": {"median_free_path_nm": 110, "median_speed_km_per_s": 3.8, "median_lifetime_ps": 22, "percent_of_heat_capacity_that_carries_half_the_heat": 0.48}, "frequency_below_which_heat_is_carried_cm-1": {"50%": 71, "90%": 145}, "percent_of_heat_by_frequency_cm-1": {"0 to 50": 28, "50 to 75": 28, "75 to 100": 20, "100 to 125": 9, "125 to 150": 5, "150 to 175": 2, "175 to 200": 1, "200 to 225": 1, "over 225": 5}, "percent_of_heat_by_branch": {"1": 22, "2": 34, "3": 23, "4": 4, "5": 2, "6": 2, "7 to 120": 14}, "modes_that_carry_the_most_heat": [{"branch": 2, "at": "q = (0, 0, 1/5)", "equivalent_wavevectors": 2, "frequency_cm-1": 40, "speed_km_per_s": 4.6, "lifetime_ps": 86, "percent_of_heat": 3.9}, {"branch": 2, "at": "q = (1/5, 0, 0)", "equivalent_wavevectors": 2, "frequency_cm-1": 47, "speed_km_per_s": 4.7, "lifetime_ps": 71, "percent_of_heat": 3.8}, {"branch": 2, "at": "q = (0, 1/5, 0)", "equivalent_wavevectors": 2, "frequency_cm-1": 44, "speed_km_per_s": 4.5, "lifetime_ps": 72, "percent_of_heat": 3.5}, {"branch": 3, "at": "q = (0, 1/5, 0)", "equivalent_wavevectors": 2, "frequency_cm-1": 67, "speed_km_per_s": 6.6, "lifetime_ps": 34, "percent_of_heat": 3.5}, {"branch": 3, "at": "q = (0, 0, 1/5)", "equivalent_wavevectors": 2, "frequency_cm-1": 57, "speed_km_per_s": 6.6, "lifetime_ps": 34, "percent_of_heat": 3.1}, {"branch": 3, "at": "q = (1/5, 0, 1/5)", "equivalent_wavevectors": 2, "frequency_cm-1": 90, "speed_km_per_s": 6.8, "lifetime_ps": 30, "percent_of_heat": 2.9}, {"branch": 1, "at": "q = (1/5, 1/5, 0)", "equivalent_wavevectors": 2, "frequency_cm-1": 44, "speed_km_per_s": 3.7, "lifetime_ps": 82, "percent_of_heat": 2.7}, {"branch": 2, "at": "q = (1/5, 1/5, 1/5)", "equivalent_wavevectors": 2, "frequency_cm-1": 54, "speed_km_per_s": 4.5, "lifetime_ps": 51, "percent_of_heat": 2.5}], "heat_capacity_weighted_anharmonic_linewidth_percent_of_frequency": 1.3, "cubic_forces_at_classical_thermal_displacements_percent_of_harmonic": 14, "four_phonon_percent_of_heat_carrying_phonons_scattering": 3, "tunnelling_percent_of_conductivity": null}, "ground_state": {"method": "r²SCAN", "program": "dft", "energy_above_hull_meV_per_atom": 2, "magnetic_order": "none"}, "notes_on_the_results": {"notes": ["The direction of the lowest principal value lies 39° from b.", "The conductivity would be 3% higher without four-phonon scattering, and unchanged in the relaxation-time approximation.", "Our own correction for the longest sound waves, which phono3py's mesh samples poorly, gives 20% of the conductivity.", "A separate calculation of its harmonic spectrum, by frozen waves, found no imaginary mode at its own wavevectors."]}, "run_times": {"this_property": ["Drawing of randomly displaced supercells: 11 s on 4 vCPUs (Intel Xeon).", "r²SCAN single point, 146 runs: from 8 s (120 atoms, 2 k-points) to 83 s (200 atoms, 2×2×2 k-mesh) on 16 vCPUs (AMD EPYC), summing to 54 min.", "r²SCAN DFPT permittivity and Born charges with their ground state (40 atoms, 3×3×3 k-mesh, 3×3×3 k-mesh for the density and further k-points of its own for the field's response): 1.9 min on 16 vCPUs (AMD EPYC).", "phono3py and FourPhonon, phonon Boltzmann transport with three-phonon scattering and randomly sampled four-phonon processes, after a fit of force constants to given forces (40 atoms, 125 three-phonon q-points): 58 min on 16 vCPUs (Intel Xeon).", "Together these used 30 vCPU-hours."]}}